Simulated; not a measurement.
{"formula": "La3Ru4Ge4", "space_group": "I-43m", "property": "orbital make-up of the electronic states", "method": {"name": "r²SCAN, with Löwdin's projections of the states", "program": "our DFT code", "known_error": "In our tests on 61 crystals, our DFT code and VASP agreed within 0.05 eV on a centre and 1 point on a share nine times in ten, but another choice of orbitals often changes a share by 10 to 60% of itself, and typically moves a centre by 0.1 eV, or by 0.3 for an early metal's d and 0.7 for a metal's p."}, "notes": ["Our DFT code projects the states on free atoms' orbitals, made orthogonal by Löwdin's method, and our own script averages over energy, so counts and shares are approximate.", "A shell's centre is the mean energy of the middle 80% of its filled states, over all its element's atoms, and its marks are the means around their 10% and 90% points. Its count includes its share of the bonds, so a formally empty shell has one too.", "Energies are from the Fermi level, and states are counted down to −12 eV, or −17 for La 5d, Ge 4s and Ge 4p. A shell may have gaps between its marks, so its centre is a mean and needn't be a level. Weight in a distant band can pull a mark far out, and the centre too.", "Densities of states are of both spins, and are converged to about 5%, except beside narrow peaks and in dips. Those at the Fermi level are averaged over about 0.1 eV, so beside a steep edge they take in its tail.", "The rest of the states lies in shells that aren't named, such as most elements' outer s, or in no orbital, as between the atoms. Most metals' empty p shells aren't projected on, so their neighbours' counts and shares take in part of that weight.", "The d shell of La is wide enough to take in part of the neighbours' states, so its weight in the filled states and at the Fermi level can be too high.", "The f shell of La is empty in the free atom, so its count is mixed in from other states, and its weight in the filled states and at the Fermi level depends much on the projection."], "structure": {"cell": {"a": 7.665}, "sites": [["La", "6b", 0, 0.5, 0.5], ["Ru", "8c", 0.129, 0.129, 0.129], ["Ge", "8c", 0.3107, 0.3107, 0.3107]], "relaxed_in": "r²SCAN", "starting_structure": "a calculated one from the Alexandria database"}, "values": {"filled_shells": {"La 5d": {"electrons_per_atom": 2.1, "centre_eV": -2.37, "lower_mark_eV": -7.1, "upper_mark_eV": -0.3}, "La 4f": {"electrons_per_atom": 0.2, "centre_eV": -1.49, "lower_mark_eV": -4.1, "upper_mark_eV": -0.2}, "Ru 4d": {"electrons_per_atom": 7.4, "centre_eV": -2.27, "lower_mark_eV": -4.6, "upper_mark_eV": -0.7}, "Ge 4s": {"electrons_per_atom": 1.3, "centre_eV": -8.94, "lower_mark_eV": -9.5, "upper_mark_eV": -5.8}, "Ge 4p": {"electrons_per_atom": 2.7, "centre_eV": -3.0, "lower_mark_eV": -4.6, "upper_mark_eV": -0.9}}, "states_at_the_fermi_level_per_eV_per_atom": 0.84, "mean_states_per_eV_per_atom_in_ranges_from_the_fermi_level": {"−1.5 to 0 eV": 0.99, "−0.3 to 0 eV": 0.82, "0 to 0.3 eV": 0.51, "0 to 1.5 eV": 0.5}, "shares_at_the_fermi_level_percent": {"Ru 4d": 46, "La 5d": 26, "Ge 4p": 15, "La 4f": 4, "Ge 4s": 3, "the rest": 6}, "states_at_the_fermi_level_per_eV_per_atom_of_its_element": {"La 5d": 0.79, "La 4f": 0.13, "Ru 4d": 1.05, "Ge 4s": 0.063, "Ge 4p": 0.35}}, "ground_state": {"method": "r²SCAN", "program": "our DFT code", "energy_above_hull_meV_per_atom": 47, "magnetic_order": "none"}, "notes_on_the_results": {"notes": ["Within 1.5 eV of the Fermi level the density of states, per eV and atom and averaged over about 0.1 eV, is highest (1.58) at −1.10 eV. It stays above half of that from −1.93 to −0.78 eV, which reaches beyond those 1.5 eV. Within 1.5 eV of the Fermi level it is lowest (0.19) at +0.75 eV."]}, "run_times": {"this_property": ["Our DFT code, r²SCAN single point with density of states (11 atoms, 7×7×7 k-mesh, 12×12×12 k-mesh for the density of states): 26 s on 16 vCPUs (AMD EPYC)."]}}